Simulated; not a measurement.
{"formula": "Li4Pa3PuS8", "space_group": "R-3m", "property": "electric field gradients and quadrupole couplings", "method": {"name": "r²SCAN", "program": "dft", "known_error": "In our tests on 74 crystals, none a known magnet or with a U, 83 quadrupole couplings lay typically 10% from the measured ones, but small ones can be far off, and in four salts with nearly degenerate d orbitals Fe's Mössbauer splittings were mostly 1.6 to 3 times too large."}, "notes": ["The gradients are for atoms at rest. Vzz is the tensor's principal value of largest size. A coupling is the size of eQVzz/h, for the isotope's tabulated quadrupole moment Q (Stone, IAEA, INDC(NDS)-0833, 2021). A site's number counts its element's sites in the structure's order.", "Spin–orbit coupling is left out, which can move the gradients at and beside Pa and Pu. In our tests it moved some heavy elements' by next to nothing, and Bi's in Bi₂Se₃ by over half.", "The gradients are those of the magnetic state, whose order, uneven filling of the orbitals or slight distortion can give a site a gradient or an asymmetry that the structure's symmetry forbids. Where it makes a site's atoms differ, the largest is given. An NQR line leaves out the hyperfine field of that order, which would split it.", "The remaining notes are on the crystal's structure and ground state.", "Few compounds of Pa have been made, so a missing competing phase is likelier than usual.", "A partly filled 5f shell has several states in r²SCAN, and a calculation can end in one that is up to 0.1 eV per atom above the lowest, with another gap and another ranking of the magnetic orders.", "The ground state's moments on protactinium and plutonium are the spins alone, without the orbital moments that spin–orbit coupling brings. The real moments on protactinium and plutonium, and their order, may be quite different, or they may vanish.", "r²SCAN puts the filled 5f levels of protactinium and plutonium too high and the empty ones too low, so the real gap may be much wider than r²SCAN's.", "r²SCAN can choose the wrong magnetic order, or give one to a crystal that really has none."], "caution": "Some of these results are doubtful; see the notes after them.", "structure": {"cell": {"a": 7.753, "c": 19.128}, "sites": [["Li", "3a", 0, 0, 0], ["Li", "9e", 0.5, 0, 0], ["Pa", "9d", 0.5, 0, 0.5], ["Pu", "3b", 0, 0, 0.5], ["S", "6c", 0, 0, 0.2542], ["S", "18h", 0.164, 0.836, 0.0801]], "relaxed_in": "r²SCAN", "starting_structure": "a calculated one from the Alexandria database"}, "values": {"sites": {"Li1": {"Vzz_1e21_V_per_m2": 0.01, "asymmetry": 0.0, "Vzz_axis": "along c", "isotope": "7Li", "quadrupole_coupling_size_MHz": 0.0095, "highest_NQR_line_MHz": 0.0047}, "Li2": {"Vzz_1e21_V_per_m2": 0.012, "asymmetry": 0.12, "Vzz_axis": "at 51° to its shortest bond (to S)", "isotope": "7Li", "quadrupole_coupling_size_MHz": 0.012, "highest_NQR_line_MHz": 0.006}, "Pa": {"Vzz_1e21_V_per_m2": null}, "Pu": {"Vzz_1e21_V_per_m2": null}, "S1": {"Vzz_1e21_V_per_m2": null}, "S2": {"Vzz_1e21_V_per_m2": null}}}, "ground_state": {"method": "r²SCAN", "program": "dft", "energy_above_hull_meV_per_atom": 52, "magnetic_order": "antiferromagnetic"}, "notes_on_the_results": {"notes": ["In 10²¹ V/m², Vzz comes out as −3.75 (asymmetry 0.85) at Pa and −7.51 (asymmetry 0.00) at Pu. That isn't given as a value, since the f shell may be partly filled, and this calculation can't be relied on for which of its orbitals are filled.", "In 10²¹ V/m², Vzz comes out as −0.32 (asymmetry 0.00) at S1 and −0.15 (asymmetry 1.00) at S2. That isn't given as a value, since it changes much with the k-points.", "At Li1, a coarser mesh of k-points changes the gradient by 54%.", "At Li2, a coarser mesh of k-points changes the gradient by 50%.", "Where the asymmetry is near 1, Vzz's sign and axis say little."]}, "run_times": {"this_property": ["r²SCAN single point with electric field gradients, 2 runs (32 atoms, spin-polarised): 3.7 min (196 k-points) and 5.8 min (108 k-points) on 16 vCPUs (Intel Xeon)."]}}